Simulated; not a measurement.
{"formula": "NaMnBr5", "space_group": "P-1", "property": "Bader charges", "method": {"name": "r²SCAN+U+rVV10 (U = 1.7 eV on Mn), with Bader's analysis of the density", "program": "our DFT code", "known_error": "In our tests on over 100 crystals, our DFT code's and VASP's mean charges of an element differed by 0.01 e in the median, and by about 0.3 e at most, in perchlorates, where our DFT code's match a calculation with all the electrons."}, "notes": ["Sites are numbered by element in the order of the structure's list, and are given only where an element's atoms differ by 0.05 e or more.", "A Bader charge is not an oxidation state: in a salt it's usually smaller, and in an alloy it also counts how the atoms share the space.", "Our own script averages the atoms' charges, and gives any maximum of the density on a bond between two like atoms of a non-metal or metalloid to those atoms.", "The remaining notes are on the crystal's structure and ground state.", "In our tests on five chlorides and bromides, the gap in r²SCAN with a U was up to 1.5 eV too narrow.", "r²SCAN+U+rVV10 can choose the wrong magnetic order, or give one to a crystal that really has none."], "structure": {"cell": {"a": 6.538, "b": 7.263, "c": 9.379, "alpha": 109.4, "beta": 92.1, "gamma": 111.17}, "sites": [["Na", "2i", 0.4019, 0.6469, 0.2177], ["Mn", "1a", 0, 0, 0], ["Mn", "1b", 0, 0, 0.5], ["Br", "2i", 0.0476, 0.6924, 0.8155], ["Br", "2i", 0.0839, 0.873, 0.2077], ["Br", "2i", 0.2746, 0.3591, 0.5608], ["Br", "2i", 0.2997, 0.889, 0.569], ["Br", "2i", 0.4029, 0.2239, 0.0343]], "relaxed_in": "r²SCAN+U+rVV10 (U = 1.7 eV on Mn)", "starting_structure": "a calculated one from the Alexandria database"}, "values": {"mean_charges_e": {"Na": 0.88, "Mn": 1.42, "Br": -0.46}, "charges_of_unlike_sites_e": {"Br1": -0.41, "Br2": -0.52, "Br3": -0.48, "Br4": -0.35, "Br5": -0.54}, "mean_basin_volumes_Å3": {"Na": 10.2, "Mn": 10.3, "Br": 34.4}}, "ground_state": {"method": "r²SCAN+U+rVV10", "program": "our DFT code", "energy_above_hull_meV_per_atom": 133, "magnetic_order": "ferromagnetic"}, "notes_on_the_results": {"notes": ["The remaining notes are on the crystal's structure and ground state.", "The crystal's relaxation began in space group C2/c with 14 atoms in the primitive cell, and didn't keep that symmetry."]}, "run_times": {"this_property": ["Our DFT code, r²SCAN+U+rVV10 single point with Bader charges (28 atoms, 140 k-points, spin-polarised): 6.6 min on 16 vCPUs (Intel Xeon)."]}}